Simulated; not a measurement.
{"formula": "KH2PO4", "space_group": "P2/c", "property": "relaxed structure and formation energy", "method": {"name": "r²SCAN", "program": "dft", "known_error": "On oxides and halides in our tests, it missed measured formation enthalpies by 0.07 eV per atom and volumes by 1% on average. Its competing phases and elements may have used any of our builds. Put on one zero, their energies agreed within 0.13 meV per atom in nine of ten, but about one magnetic run in fifty ended in another state."}, "notes": ["The hull is built from a list of measured and predicted phases of these elements, in the same method. Most of those were relaxed by a learned potential and then loosely by DFT, which in a few left the potential's cell as it was.", "The formation energy leaves out zero-point energy, which matters with so much hydrogen.", "A label such as K1 counts that element's sites, in the structure's order.", "The formation energy is relative to bcc K, H₂ molecules, black P (measured enthalpies usually start from red P or else from white P, which lies higher) and O₂ molecules.", "The gap in r²SCAN is typically 20 to 30% too narrow, by our tests."], "values": {"formation_energy_eV_per_atom": -1.929, "energy_above_hull_meV_per_atom": 34, "cohesive_energy_eV_per_atom": 4.46, "band_gap_eV": 5.65, "gap_is_direct": false, "least_direct_gap_eV": 5.66, "density_g_per_cm3": 2.23, "volume_Å3_per_atom": 12.66, "magnetic_order": "none", "dimensions_of_bonding": 3, "is_polar": false, "nearest_neighbours_Å": {"H–O": 0.99, "P–O": 1.49, "K–O": 2.6}, "neighbours": {"K1": "10 O at 2.60 to 3.41 Å [2 more O at 4.01 Å]", "K2": "8 O (6 at 2.77 to 2.84 and 2 at 3.27 Å) [2 more O at 3.74 Å]", "H1": "1 O at 1.01 Å, facing 1 O at 1.59 Å (O–H···O 177°)", "H2": "1 O at 0.99 Å, facing 1 O at 1.76 Å (O–H···O 163°)", "P1 and P2": "4 O at 1.49 to 1.62 Å", "O1": "1 P at 1.50 Å and 2 K at 2.77 and 2.90 Å", "O2": "1 H at 0.99 Å, 1 P at 1.60 Å and 2 K at 2.84 and 3.19 Å", "O3": "1 H at 1.01 Å, 1 P at 1.62 Å and 2 K at 3.16 and 3.27 Å", "O4": "1 P at 1.49 Å and 3 K (1 at 2.60, 1 at 2.81 and 1 at 3.41 Å)"}, "shortest_distances_of_other_pairs_Å": {"K–P": 3.26}, "lowest_mixture_of_other_formulas": [{"formula": "K4(H2P2O7)2·H2O", "space_group": "C2/c", "share_of_atoms": 0.906, "formation_energy_eV_per_atom": -2.033, "structure_is_from": "the Materials Project"}, {"formula": "H2O", "space_group": "Cmc2_1", "share_of_atoms": 0.094, "formation_energy_eV_per_atom": -1.045, "structure_is_from": "the Materials Project"}], "energy_above_that_mixture_meV_per_atom": 12}, "measured": ["Measured on KH2PO4 (I-42d): band gap 7.0 eV (298 K).", "Measured on KH2PO4 (I-42d): band gap 6.95 eV (298 K).", "Measured on KH2PO4 (tetragonal paraelectric, I-42d): band gap 7.6 eV.", "Measured on KH2PO4 (I-42d): density 2.34 g/cm³ (single crystal).", "Measured on KH2PO4 (I-42d): density 2.338 g/cm³ (298 K).", "Measured on KH2PO4 (tetragonal, I-42d): density 2.338 g/cm³ (specific gravity).", "Measured on KH2PO4 (I-42d): formation enthalpy -362.7 kcal/mol, or -1.966 eV/atom (298 K, relative to white phosphorus).", "Measured on KH2PO4 (I-42d): formation enthalpy -1568.3 kJ/mol (298 K).", "Measured on KPH2O4 (Fdd2): volume 11.85 Å³/atom (diffraction)."], "structure": {"cell": {"a": 7.454, "b": 7.281, "c": 10.702, "beta": 135.76}, "sites": [["K", "2e", 0, 0.0143, 0.25], ["K", "2f", 0.5, 0.3282, 0.25], ["H", "4g", 0.1564, 0.295, 0.6011], ["H", "4g", 0.2874, 0.3571, 0.4474], ["P", "2e", 0, 0.5516, 0.25], ["P", "2f", 0.5, 0.8811, 0.25], ["O", "4g", 0.0419, 0.3425, 0.8895], ["O", "4g", 0.2375, 0.4171, 0.3436], ["O", "4g", 0.2768, 0.2577, 0.5918], ["O", "4g", 0.4099, 0.015, 0.8164]], "relaxed_in": "r²SCAN", "before_relaxation": {"source": "a calculated one from the Materials Project", "space_group": "P2/c", "cell": {"a": 7.543, "b": 7.368, "c": 10.309, "beta": 133.04}, "sites": [["K", "2e", 0, 0.0327, 0.25], ["K", "2f", 0.5, 0.3381, 0.25], ["H", "4g", 0.1658, 0.2773, 0.605], ["H", "4g", 0.2659, 0.3719, 0.4452], ["P", "2e", 0, 0.5742, 0.25], ["P", "2f", 0.5, 0.8929, 0.25], ["O", "4g", 0.0294, 0.3201, 0.8897], ["O", "4g", 0.2287, 0.4408, 0.3448], ["O", "4g", 0.2887, 0.2479, 0.5938], ["O", "4g", 0.4042, 0.0038, 0.8161]]}}, "notes_on_the_results": {"notes": ["DFT reaches this structure both by itself and after a learned potential has taken the relaxation's first steps. No distortion of lower symmetry was looked for, except any that an order of spins or orbitals brings, so the crystal may be unstable against one.", "The crystal lies 34 meV per atom above another structure of this formula, a measured one (COD 1008175) in space group Fdd2. That structure has a formation energy of −1.964 eV per atom and 12.1 Å³ per atom, and is listed with 16 atoms in its primitive cell. On its own mesh of k-points, that structure's gap is 6.3 eV in r²SCAN.", "No moments survive from a start with parallel spins.", "The band gap is indirect, from a point near k = (0.17, 0.42, −0.5) to Γ. The least direct gap lies at Γ. Here k is in the reciprocal axes of the conventional cell."]}, "run_times": {"relaxation_and_ground_state": ["The learned potential PET-MAD, first guess at the structure, which DFT may not use (32 atoms): 30 s on 4 vCPUs (Intel Xeon).", "r²SCAN single point, 3 runs (32 atoms): from 7 s (3×3×3 k-mesh, spin-polarised) to 11 s (96 k-points) on 16 vCPUs (AMD EPYC), summing to 29 s.", "r²SCAN relaxation, 2 runs (32 atoms): 9 s (24 k-points, 7 steps) and 9 s (3×3×3 k-mesh, 8 steps) on 16 vCPUs (AMD EPYC).", "r²SCAN single point with band energies, 2 runs (32 atoms, 24 k-points): 6 s (bands at 25 k-points) and 10 s (bands at 47 k-points) on 16 vCPUs (AMD EPYC).", "Together these used 19 vCPU-minutes."]}}